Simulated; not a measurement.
{"formula": "Mg3(PO4)2", "space_group": "P-1", "property": "spin–orbit splittings at the band edges", "method": {"name": "r²SCAN with spin–orbit coupling", "program": "dft", "known_error": "In our tests on 11 semiconductors with no atom heavier than tellurium, r²SCAN's split-off energies were typically 5% under the measured ones (in Carrier and Wei, arXiv:cond-mat/0403409), while its gaps are usually too narrow, and its spin splittings have had only one test against measurement (Sakano et al., arXiv:1205.3005)."}, "notes": ["The bands, and so the gap, were made self-consistent with spin–orbit coupling, with no atom moved.", "The crystal has an inversion, which with time reversal keeps every level twofold, so no band's spins are split.", "Coordinates of k are in the reciprocal axes of the conventional cell.", "The remaining notes are on the crystal's structure and ground state.", "A real form can lie above another if it is made at high pressure or temperature. DFT can also misrank two forms, as r²SCAN puts rutile above anatase, and hcp Co above bcc.", "The gap in r²SCAN is typically 20 to 30% too narrow, by our tests."], "structure": {"cell": {"a": 8.51, "b": 8.986, "c": 9.317, "alpha": 115.93, "beta": 91.43, "gamma": 114.43}, "sites": [["Mg", "2i", 0.0153, 0.392, 0.3219], ["Mg", "2i", 0.094, 0.0217, 0.7617], ["Mg", "2i", 0.0983, 0.6925, 0.1739], ["Mg", "2i", 0.4022, 0.3181, 0.3395], ["Mg", "2i", 0.4226, 0.2004, 0.6273], ["Mg", "2i", 0.4826, 0.2068, 0.9439], ["P", "2i", 0.1709, 0.3219, 0.5937], ["P", "2i", 0.23, 0.9338, 0.05], ["P", "2i", 0.2638, 0.4272, 0.0984], ["P", "2i", 0.3225, 0.8104, 0.5525], ["O", "2i", 0.0652, 0.2333, 0.4169], ["O", "2i", 0.0903, 0.4288, 0.7179], ["O", "2i", 0.0995, 0.443, 0.0523], ["O", "2i", 0.1207, 0.947, 0.1815], ["O", "2i", 0.1223, 0.8709, 0.8815], ["O", "2i", 0.1722, 0.6388, 0.5471], ["O", "2i", 0.1744, 0.169, 0.6271], ["O", "2i", 0.2542, 0.4049, 0.2534], ["O", "2i", 0.2705, 0.2612, 0.9568], ["O", "2i", 0.2877, 0.7908, 0.0435], ["O", "2i", 0.2958, 0.8192, 0.3933], ["O", "2i", 0.3428, 0.9979, 0.6989], ["O", "2i", 0.3685, 0.4408, 0.5966], ["O", "2i", 0.3952, 0.1274, 0.1108], ["O", "2i", 0.4346, 0.6093, 0.1428], ["O", "2i", 0.4992, 0.8019, 0.5702]], "relaxed_in": "r²SCAN", "starting_structure": "a calculated one from the Materials Project"}, "values": {"r²SCAN_gap_without_the_coupling_eV": 5.92, "r²SCAN_gap_with_the_coupling_eV": 5.92, "valence_top_at": "zone-boundary point k = (0, 0, 0.5)", "conduction_bottom_at": "Γ", "valence_spin_splitting_meV": 0, "valence_spin_splitting_coefficient_α_eV_Å": 0, "conduction_spin_splitting_meV": 0, "conduction_spin_splitting_coefficient_α_eV_Å": 0}, "ground_state": {"method": "r²SCAN", "program": "dft", "energy_above_hull_meV_per_atom": 15, "magnetic_order": "none"}, "notes_on_the_results": {"notes": ["Without the coupling, neither edge is a threefold level that lies clear of the other bands, so no split-off energy is given.", "The remaining notes are on the crystal's structure and ground state.", "The crystal lies 15 meV per atom above another structure of this formula, a measured one (COD 2017953) in space group P2_1/c."]}, "run_times": {"this_property": ["r²SCAN+SOC single point with band energies (52 atoms, 3×3×3 k-mesh, with a search for the band edges over many further k-points): 48 s on 16 vCPUs (AMD EPYC)."]}}